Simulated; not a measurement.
{"formula": "C12H10I3N2Sb", "space_group": "P-1", "property": "band gap under pressure", "method": {"name": "r²SCAN+rVV10, from cells of slightly less and more volume with the shape and atoms relaxed, at 0 K", "program": "dft", "known_error": "In our tests of r²SCAN on nine mostly stiff crystals without moments, the gap's dE/d ln V was on average 1.0 eV from the measured one and its dE/dP 7 meV per GPa, though a soft crystal's error per GPa can be many times that."}, "notes": ["Its molecules, chains or layers are only weakly bound to one another, so the modulus, and any slope per GPa, is rough.", "The slopes leave out spin–orbit coupling, which can change them.", "The remaining notes are on the crystal's structure and ground state.", "The gap in r²SCAN+rVV10 is typically 20 to 30% too narrow, by our tests.", "With spin–orbit coupling a gap in r²SCAN+rVV10 is usually too narrow, so it needn't be nearer the real one than the gap without."], "caution": "The crystal's structure or ground state is in some doubt; see the notes after the results.", "values": {"gap_slope_with_pressure_meV_per_GPa": -133, "gap_slope_with_log_volume_eV": 1.5, "least_direct_gap_slope_with_log_volume_eV": 1.27, "hydrostatic_bulk_modulus_GPa": 11.3}, "structure": {"cell": {"a": 8.898, "b": 9.587, "c": 10.65, "alpha": 67.35, "beta": 85.68, "gamma": 78.68}, "sites": [["N", "2i", 0.1113, 0.0924, 0.2318], ["N", "2i", 0.2176, 0.2657, 0.778], ["H", "2i", 0.0737, 0.7618, 0.7296], ["H", "2i", 0.0804, 0.4257, 0.2733], ["H", "2i", 0.0655, 0.3234, 0.914], ["H", "2i", 0.2092, 0.5112, 0.9351], ["H", "2i", 0.3094, 0.9591, 0.1961], ["H", "2i", 0.3197, 0.4918, 0.2762], ["H", "2i", 0.3818, 0.2227, 0.6434], ["H", "2i", 0.413, 0.659, 0.8565], ["H", "2i", 0.4782, 0.1379, 0.1881], ["H", "2i", 0.4599, 0.5995, 0.3449], ["C", "2i", 0.0485, 0.2216, 0.2508], ["C", "2i", 0.1349, 0.3263, 0.2511], ["C", "2i", 0.1713, 0.3448, 0.8581], ["C", "2i", 0.2518, 0.449, 0.8697], ["C", "2i", 0.2631, 0.0656, 0.2098], ["C", "2i", 0.293, 0.3007, 0.228], ["C", "2i", 0.3484, 0.2876, 0.7081], ["C", "2i", 0.3565, 0.1666, 0.2051], ["C", "2i", 0.3814, 0.4095, 0.2346], ["C", "2i", 0.3886, 0.4728, 0.7974], ["C", "2i", 0.4364, 0.3878, 0.7154], ["C", "2i", 0.4731, 0.5829, 0.8079], ["Sb", "2i", 0.0421, 0.0901, 0.7685], ["I", "2i", 0.1428, 0.6692, 0.4487], ["I", "2i", 0.2176, 0.8168, 0.0159], ["I", "2i", 0.2532, -0.0014, 0.591]], "relaxed_in": "r²SCAN+rVV10", "starting_structure": "a measured one from the Crystallography Open Database"}, "ground_state": {"method": "r²SCAN+rVV10", "program": "dft", "energy_above_hull_meV_per_atom": 219, "band_gap_eV": 1.7, "band_gap_with_spin_orbit_eV": 1.6, "magnetic_order": "none"}, "notes_on_the_results": {"notes": ["With 2% less and more volume (steps of 0.02 in ln V), and the shape and atoms relaxed, the pressure changes by +0.24 and −0.21 GPa, which is a bulk modulus of 11.3 GPa. Each 1% of volume changes a by 0.20%, b by 0.23% and c by 0.41%, and the angles too.", "The r²SCAN+rVV10 gap changes by −31 meV when squeezed and by +29 meV when stretched, so dE/d ln V is 1.50 eV and dE/dP is −133.0 meV per GPa.", "The least direct gap changes by −26 meV when squeezed and by +24 meV when stretched, so its dE/d ln V is 1.27 eV and its dE/dP is −112.2 meV per GPa.", "The remaining notes are on the crystal's structure and ground state.", "The ground state's band edges weren't searched for again with spin–orbit coupling, so its gap with that may be too wide."]}, "run_times": {"this_property": ["r²SCAN+rVV10 relaxation in a fixed cell, 11 runs (56 atoms, 60 k-points): from 32 s (1 step) to 3.5 min (8 steps) on 16 vCPUs, summing to 18 min.", "r²SCAN+rVV10 single point with band energies, 3 runs (56 atoms, 12 k-points, bands at 68 k-points): 19 s to 2.0 min each on 16 vCPUs, summing to 2.6 min.", "Together these used 5.6 vCPU-hours."]}}